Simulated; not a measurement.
{"formula": "Pb2MgWO6", "space_group": "Pnma", "property": "effective masses", "method": {"name": "r²SCAN without spin–orbit coupling or phonons, as the bare bands' conductivity masses, averaged over each edge's carriers at 300 K", "program": "The DFT code and BoltzTraP2 26.3.1", "known_error": "In our tests against HSE06 with spin–orbit coupling, r²SCAN's mean masses were 8% off for the electrons of 12 semiconductors and 13% off for the holes of nine, which were mostly too light."}, "notes": ["A carrier's mass is the harmonic mean over directions.", "The distance to the next band is the least at one k-point, among the states within 0.1 eV of the edge.", "Spin–orbit coupling on its heavy atoms can change the masses markedly.", "The remaining notes are on the crystal's structure and ground state.", "The gap in r²SCAN is typically 20 to 30% too narrow, by our tests."], "structure": {"cell": {"a": 11.493, "b": 7.916, "c": 5.738}, "sites": [["Pb", "8d", 0.1473, 0.0067, 0.2093], ["Mg", "4c", 0.3789, 0.25, 0.2462], ["W", "4c", 0.1135, 0.25, 0.7434], ["O", "4c", 0.0026, 0.25, 0.9845], ["O", "4c", 0.01, 0.25, 0.5055], ["O", "4c", 0.2358, 0.25, 0.0275], ["O", "4c", 0.2501, 0.25, 0.5406], ["O", "8d", 0.1341, 0.0102, 0.7732]], "relaxed_in": "r²SCAN", "starting_structure": "a measured one from the Crystallography Open Database"}, "values": {"electron_mass_mₑ": 2.2, "electron_masses_by_direction_mₑ": {"along b": 1.4, "along c": 2.1, "along a": 5.1}, "electron_density_of_states_mass_mₑ": 2.2, "effective_density_of_conduction_states_at_300_K_per_cm3": 8.3e+19, "conduction_bottom_at": "Γ", "distance_to_the_next_conduction_band_eV": 0.0, "hole_mass_mₑ": 0.69, "hole_masses_by_direction_mₑ": {"along b": 0.42, "along c": 0.92, "along a": 1.1}, "hole_density_of_states_mass_mₑ": 0.73, "effective_density_of_valence_states_at_300_K_per_cm3": 1.6e+19, "valence_top_at": "Γ", "distance_to_the_next_valence_band_eV": 0.24}, "ground_state": {"method": "r²SCAN", "program": "dft", "energy_above_hull_meV_per_atom": 0, "magnetic_order": "none"}, "run_times": {"this_property": ["r²SCAN single point with band energies, 6 runs (40 atoms, 16 k-points): from 16 s (bands at 28 k-points) to 2.0 min (bands at 320 k-points) on 16 vCPUs (AMD EPYC), summing to 5.7 min.", "BoltzTraP2, band interpolation and Boltzmann transport (40 atoms, 10 bands, 483 irreducible k-points): 15 s on 4 vCPUs (AMD EPYC).", "Together these used 92 vCPU-minutes."]}}